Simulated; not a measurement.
{"formula": "La3BeAlS7", "space_group": "P6_3", "property": "phonon spectrum", "method": {"name": "harmonic phonons by finite displacements in r²SCAN", "program": "The DFT code for the forces and phonopy 4.13 for the interpolation, with our own scripts for the force constants and sums", "known_error": "In our tests of r²SCAN on insulators without moments, the highest optical frequency at Γ, without any longitudinal shift, was typically 1.3% from the measured one (91 crystals) and the entropy at 298 K 1.2% (62), with nine in ten within about 6 and 4%, but one soft polar mode was 30% too low."}, "notes": ["The force constants are from frozen waves at 4 distinct wavevectors, on a superlattice that is at least 11 Å across.", "The LO–TO splitting is from Born charges and ε∞ found by perturbation theory with r²SCAN.", "The optical frequencies at Γ are without the shift of the longitudinal modes.", "The sums over the modes are given whether or not the crystal survives to each temperature, and leave out anharmonicity and thermal expansion.", "An instability between the calculated wavevectors could be missed, as could a weak one to a uniform strain.", "The Debye temperature is that of a Debye spectrum with the same mean frequency, and can lie far from the usual one, which rests on the sound waves.", "The dispersion's lines are in the reciprocal axes of the conventional cell, and run from Γ up to the wave that doubles the primitive cell. A point with * is interpolated, which is least sure for the lowest branches, and can make a real mode imaginary. At ζ = 0 the longitudinal modes have their shift for that direction.", "The remaining notes are on the crystal's structure and ground state.", "The gap in r²SCAN is typically 20 to 30% too narrow, by our tests."], "values": {"has_imaginary_modes": false, "highest_frequency_cm-1": 548, "optical_frequencies_at_gamma_cm-1": [59, 67, 67, 68, 68, 75, 78, 82, 82, 88, 99, 99, 117, 117, 135, 135, 143, 158, 158, 160, 170, 172, 172, 172, 172, 181, 181, 183, 183, 197, 197, 204, 204, 211, 212, 220, 220, 221, 227, 230, 230, 233, 233, 252, 252, 262, 262, 265, 265, 267, 281, 281, 285, 285, 291, 294, 310, 317, 319, 324, 373, 373, 388, 467, 467, 486, 486, 520, 528], "highest_longitudinal_frequency_at_gamma_cm-1": 546, "frequencies_at_zone_boundary_cm-1": {"M": [44, 46, 48, 49, 60, 68, 71, 72, 75, 79, 80, 85, 93, 95, 96, 112, 112, 115, 138, 144, 151, 161, 165, 165, 174, 174, 178, 181, 181, 184, 190, 193, 196, 198, 206, 206, 212, 212, 217, 221, 223, 226, 230, 233, 233, 234, 256, 257, 258, 261, 263, 267, 274, 275, 278, 285, 294, 303, 309, 314, 319, 319, 324, 371, 382, 387, 467, 484, 488, 490, 523, 525], "A": [46, 46, 51, 51, 70, 70, 72, 72, 74, 74, 98, 98, 104, 104, 114, 114, 125, 125, 143, 143, 146, 146, 159, 159, 169, 169, 184, 184, 184, 184, 185, 185, 195, 195, 201, 201, 204, 204, 204, 204, 218, 218, 231, 231, 236, 236, 265, 265, 267, 267, 284, 284, 290, 290, 293, 293, 309, 309, 309, 309, 312, 312, 328, 328, 355, 355, 477, 477, 477, 477, 546, 546], "L": [50, 50, 58, 58, 68, 68, 71, 71, 81, 81, 92, 92, 104, 104, 108, 108, 121, 121, 146, 146, 151, 151, 162, 162, 164, 164, 183, 183, 185, 185, 191, 191, 192, 192, 200, 200, 203, 203, 205, 205, 217, 217, 235, 235, 236, 236, 265, 265, 269, 269, 278, 278, 288, 288, 296, 296, 308, 308, 310, 310, 315, 315, 328, 328, 350, 350, 478, 478, 479, 479, 544, 544]}, "dispersion_cm-1": {"(ζ, 0, 0)": {"ζ = 0": [0, 0, 0, 59, 67, 67, 68, 68, 75, 78, 82, 82, 89, 99, 99, 117, 117, 135, 140, 143, 158, 160, 168, 170, 172, 172, 172, 181, 181, 183, 183, 197, 197, 202, 204, 206, 211, 212, 220, 220, 221, 227, 230, 230, 233, 237, 252, 252, 262, 265, 265, 267, 268, 281, 281, 285, 291, 294, 310, 311, 317, 319, 324, 373, 388, 388, 467, 486, 486, 490, 520, 528], "ζ = 1/4*": [26, 27, 44, 57, 61, 64, 70, 72, 74, 78, 80, 83, 86, 97, 102, 112, 114, 132, 137, 143, 155, 162, 166, 168, 170, 176, 177, 179, 181, 183, 187, 194, 197, 202, 205, 205, 212, 212, 218, 221, 222, 226, 230, 231, 234, 236, 254, 254, 260, 263, 264, 267, 270, 277, 281, 286, 293, 298, 310, 313, 318, 319, 324, 372, 385, 387, 467, 485, 487, 490, 521, 527], "ζ = 1/2": [44, 46, 48, 49, 60, 68, 71, 72, 75, 79, 80, 85, 93, 95, 96, 112, 112, 115, 138, 144, 151, 161, 165, 165, 174, 174, 178, 181, 181, 184, 190, 193, 196, 198, 206, 206, 212, 212, 217, 221, 223, 226, 230, 233, 233, 234, 256, 257, 258, 261, 263, 267, 274, 275, 278, 285, 294, 303, 309, 314, 319, 319, 324, 371, 382, 387, 467, 484, 488, 490, 523, 525]}, "(ζ, ζ, 0)": {"ζ = 0": [0, 0, 0, 59, 67, 67, 68, 68, 75, 78, 82, 82, 89, 99, 99, 117, 117, 135, 140, 143, 158, 160, 168, 170, 172, 172, 172, 181, 181, 183, 183, 197, 197, 202, 204, 206, 211, 212, 220, 220, 221, 227, 230, 230, 233, 237, 252, 252, 262, 265, 265, 267, 268, 281, 281, 285, 291, 294, 310, 311, 317, 319, 324, 373, 388, 388, 467, 486, 486, 490, 520, 528], "ζ = 1/3*": [44, 52, 53, 53, 61, 61, 70, 70, 70, 81, 82, 82, 96, 100, 101, 101, 120, 120, 122, 149, 149, 162, 164, 164, 175, 175, 176, 180, 180, 190, 194, 194, 194, 201, 201, 206, 213, 213, 216, 222, 222, 226, 232, 232, 233, 235, 256, 256, 260, 260, 261, 266, 266, 277, 284, 284, 295, 307, 307, 314, 319, 322, 322, 376, 376, 387, 469, 485, 485, 491, 524, 524], "ζ = 1/2": [44, 46, 48, 49, 60, 68, 71, 72, 75, 79, 80, 85, 93, 95, 96, 112, 112, 115, 138, 144, 151, 161, 165, 165, 174, 174, 178, 181, 181, 184, 190, 193, 196, 198, 206, 206, 212, 212, 217, 221, 223, 226, 230, 233, 233, 234, 256, 257, 258, 261, 263, 267, 274, 275, 278, 285, 294, 303, 309, 314, 319, 319, 324, 371, 382, 387, 467, 484, 488, 490, 523, 525]}, "(0, 0, ζ)": {"ζ = 0": [0, 0, 0, 60, 67, 67, 68, 68, 75, 82, 82, 89, 89, 99, 99, 117, 117, 135, 135, 143, 158, 158, 166, 172, 172, 172, 172, 172, 181, 181, 183, 188, 197, 197, 204, 204, 212, 216, 220, 220, 221, 230, 230, 233, 233, 252, 252, 262, 262, 265, 265, 267, 281, 281, 282, 285, 285, 291, 308, 310, 318, 324, 332, 373, 373, 388, 467, 467, 486, 486, 528, 546], "ζ = 1/4*": [37, 39, 55, 58, 60, 62, 66, 70, 76, 81, 81, 91, 98, 107, 113, 116, 128, 134, 136, 136, 150, 160, 161, 162, 166, 168, 172, 172, 174, 178, 184, 193, 193, 200, 202, 208, 211, 216, 217, 218, 221, 227, 230, 232, 239, 247, 255, 255, 264, 264, 266, 272, 280, 288, 288, 289, 293, 294, 304, 315, 320, 327, 336, 353, 356, 377, 470, 470, 483, 484, 536, 548], "ζ = 1/2": [46, 46, 51, 51, 70, 70, 72, 72, 74, 74, 98, 98, 104, 104, 114, 114, 125, 125, 143, 143, 146, 146, 159, 159, 169, 169, 184, 184, 184, 184, 185, 185, 195, 195, 201, 201, 204, 204, 204, 204, 218, 218, 231, 231, 236, 236, 265, 265, 267, 267, 284, 284, 290, 290, 293, 293, 309, 309, 309, 309, 312, 312, 328, 328, 355, 355, 477, 477, 477, 477, 546, 546]}}, "density_of_states": {"bin_width_cm-1": 40, "percent_of_modes": [1, 12, 10, 7, 17, 16, 10, 11, 5, 2, 0, 3, 3, 3]}, "mean_frequency_cm-1": 220, "mean_frequency_by_element_cm-1": {"La": 104, "Be": 457, "Al": 268, "S": 229}, "debye_temperature_of_the_mean_frequency_K": 422, "widest_gap_cm-1": 79, "branch_groups": [{"branches": 66, "range_cm-1": [0, 388], "kinetic_energy_percent": {"S": 62, "La": 27}}, {"branches": 4, "range_cm-1": [467, 491], "kinetic_energy_percent": {"Be": 85, "S": 14}}, {"branches": 2, "range_cm-1": [520, 548], "kinetic_energy_percent": {"Be": 88, "S": 11}}], "zero_point_energy_meV_per_atom": 40.9, "vibrational_free_energy_meV_per_atom": {"50 K": 40, "100 K": 37, "200 K": 22, "298 K": -4, "600 K": -123, "1000 K": -339}, "vibrational_entropy_J_per_K_mol_atoms": {"50 K": 2.9, "100 K": 9.1, "200 K": 20.6, "298 K": 29.0, "600 K": 45.4, "1000 K": 57.9}, "isochoric_heat_capacity_J_per_K_mol_atoms": {"50 K": 5.5, "100 K": 12.8, "200 K": 19.9, "298 K": 22.3, "600 K": 24.2, "1000 K": 24.7}, "isochoric_specific_heat_at_298_K_J_per_g_K": 0.395, "mean_on_site_force_constant_N_per_m": {"La": 116, "Be": 117, "Al": 127, "S": 110}, "rms_displacement_along_one_axis_at_298_K_Å": {"La": 0.096, "Be": 0.102, "Al": 0.089, "S": 0.094}, "rms_displacement_along_one_axis_at_0_K_Å": {"La": 0.038, "Be": 0.07, "Al": 0.053, "S": 0.052}, "rms_displacement_by_axis_at_298_K_Å": {"La": {"c": 0.107, "perpendicular to c": 0.089}, "Be": {"c": 0.093, "perpendicular to c": 0.106}, "Al": {"c": 0.085, "perpendicular to c": 0.091}, "S": {"c": 0.094, "perpendicular to c": 0.093}}}, "structure": {"cell": {"a": 10.198, "c": 5.989}, "sites": [["La", "6c", 0.1411, 0.3916, 0], ["Be", "2b", "1/3", "2/3", 0.4126], ["Al", "2a", 0, 0, 0.2956], ["S", "2b", "1/3", "2/3", 0.7633], ["S", "6c", 0.0785, 0.2153, 0.5527], ["S", "6c", 0.1125, 0.5925, 0.2845]], "relaxed_in": "r²SCAN", "starting_structure": "a calculated one from the Materials Project"}, "ground_state": {"method": "r²SCAN", "program": "dft", "energy_above_hull_meV_per_atom": 66, "magnetic_order": "none"}, "notes_on_the_results": {"notes": ["The zone's boundary is listed only where a wave doubles the cell. The softest mode there has 80% of its kinetic energy on La and 19% on S, and moves the atoms mostly perpendicular to c. La moves furthest.", "The remaining notes are on the crystal's structure and ground state.", "The crystal lies 66 meV per atom above another structure of this formula, one from the Materials Project in space group P6_3 too but with its atoms arranged differently."]}, "run_times": {"this_property": ["r²SCAN single point (24 atoms, 72 k-points): 45 s on 4 vCPUs (AMD EPYC).", "r²SCAN single point, 108 runs: from 20 s (24 atoms, 72 k-points) to 98 s (48 atoms, 36 k-points) on 16 vCPUs, summing to 86 min.", "r²SCAN DFPT permittivity and Born charges with their ground state (24 atoms, 45 k-points, further k-points of its own for the field's response): 23 s on 16 vCPUs (AMD EPYC).", "phonopy, phonon spectrum and thermal properties from given force constants (24 atoms): 5 s on 4 vCPUs (AMD EPYC).", "phonopy, phonon density of states from given force constants (24 atoms): 3 s on 4 vCPUs (AMD EPYC).", "phonopy, phonon dispersion from given force constants (24 atoms): 2 s on 4 vCPUs (AMD EPYC).", "Together these used 23 vCPU-hours."]}}